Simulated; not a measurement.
{"formula": "SrLaCrSnO6", "space_group": "Pc", "property": "magnetic ordering temperature, exchange couplings and magnons", "method": {"name": "r²SCAN+U (U = 1 eV on Cr) fit to collinear orders' energies, with a classical Monte Carlo", "program": "The DFT code and UppASD 6.0.2", "known_error": "On oxides and fluorides with a U it was mostly too low, and came within a quarter of the measured ordering temperature for 7 of 9 in our first test but only 1 of 11 in a second, where it gave 0.1 to 2 times the measured one, and it was far too high for a ferromagnetic iodide."}, "notes": ["The couplings are from the energies of collinear orders, with the relaxed crystal held. 21 runs were made, in cells of up to 40 atoms. The k-meshes have 16 to 36 points.", "The Curie–Weiss temperature is much rougher than an ordering temperature, and can have the wrong sign where couplings compete.", "A coupling's neighbours are the number of such pairs that an atom of its first site has, on average.", "With the same couplings, quantum spins S would have mean-field and Curie–Weiss temperatures (S + 1)/S times as large as these classical ones.", "With a U the couplings and magnons may still be too strong. Classical spins order too low, which can hide that in the temperature.", "The values leave out spin–orbit coupling.", "The remaining notes are on the crystal's structure and ground state.", "In our tests on oxides, the gap in r²SCAN with a U missed measured ones by 0.5 eV on average, and was about as often too wide as too narrow.", "r²SCAN+U can choose the wrong magnetic order, or give one to a crystal that really has none."], "structure": {"cell": {"a": 5.622, "b": 5.633, "c": 9.716, "beta": 125.2}, "sites": [["Sr", "2a", 0, 0.2256, 0], ["La", "2a", 0.4856, 0.2831, 0.4989], ["Cr", "2a", 0.2449, 0.2493, 0.7498], ["Sn", "2a", 0.7446, 0.247, 0.2495], ["O", "2a", 0.0094, 0.4717, 0.7866], ["O", "2a", 0.0749, 0.0323, 0.2899], ["O", "2a", 0.4284, 0.4767, 0.2126], ["O", "2a", 0.4876, 0.0399, 0.7095], ["O", "2a", 0.5558, 0.2685, 0.9959], ["O", "2a", 0.9186, 0.2393, 0.5029]], "relaxed_in": "r²SCAN+U (U = 1 eV on Cr)", "starting_structure": "a guess, made by putting other elements into a known structure and scaling its cell"}, "values": {"curie_temperature_K": 5.7, "mean_field_temperature_K": 7.7, "curie_weiss_temperature_K": 7.7, "model_keeps_the_order": true, "magnon_bandwidth_meV": 2.5, "spin_wave_stiffness_meV_Å2": 5.6, "exchange_stiffness_pJ_per_m": 0.05, "mean_spins_with_what_they_induce_μB": {"Cr": 3.0}, "chief_couplings": [{"pair": "Cr–Cr", "distance_Å": 5.62, "neighbours": 2, "J_meV": 0.29}, {"pair": "Cr–Cr", "distance_Å": 5.62, "neighbours": 2, "J_meV": 0.26}, {"pair": "Cr–Cr", "distance_Å": 5.62, "neighbours": 2, "J_meV": 0.21}, {"pair": "Cr–Cr", "distance_Å": 5.62, "neighbours": 2, "J_meV": 0.19}, {"pair": "Cr–Cr", "distance_Å": 5.62, "neighbours": 2, "J_meV": 0.18}, {"pair": "Cr–Cr", "distance_Å": 5.62, "neighbours": 2, "J_meV": -0.08}, {"pair": "Cr–Cr", "distance_Å": 7.94, "neighbours": 2, "J_meV": -0.01}, {"pair": "Cr–Cr", "distance_Å": 7.96, "neighbours": 2, "J_meV": -0.04}]}, "ground_state": {"method": "r²SCAN+U", "program": "dft", "energy_above_hull_meV_per_atom": 30, "magnetic_order": "ferromagnetic"}, "notes_on_the_results": {"notes": ["They are fitted to E = −Σ J e·e over pairs of unit vectors, so a positive J favours parallel spins. There are 8 couplings, out to 8.0 Å, which take in those of longer bonds. The fit has no separate term for one bond within that reach, at 7.96 Å, so its coupling is either missing or taken in by others. The fit misses the energies by 0.00 meV per spin, where those energies span 1.9 meV per spin.", "All of one atom's couplings add up to: Cr +2.00 meV.", "In the model this order is stable against every small turn, so no spiral, canting or other order lies lower.", "The magnons are from linear spin-wave theory without anisotropy. Their stiffness is the geometric mean of three principal values that run from 2.4 to 10 meV Å².", "The remaining notes are on the crystal's structure and ground state.", "The gap depends on the magnetic order: on the k-points of the final runs in r²SCAN+U, an order with opposed spins at +0.7 meV per Cr has a gap about 0.3 eV wider than the given order's."]}, "run_times": {"this_property": ["r²SCAN+U single point, 20 runs (spin-polarised): from 12 s (20 atoms, 36 k-points) to 29 s (40 atoms, 16 k-points) on 16 vCPUs (AMD EPYC), summing to 5.8 min.", "r²SCAN+U single point (20 atoms, 36 k-points, spin-polarised): 28 s on 4 vCPUs (AMD EPYC).", "UppASD, classical Heisenberg Monte Carlo temperature scan with the model's ground state and spin waves (2 spins and 16 couplings per cell, supercells of some thousands of spins): 18 s on 16 vCPUs (AMD EPYC).", "Together these used 99 vCPU-minutes."]}}